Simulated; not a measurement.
{"formula": "Ta2MoSe6", "space_group": "C2/m", "property": "band gap", "method": {"name": "HSE06, without phonons or spin–orbit coupling, but for the values that name the coupling", "program": "dft", "known_error": "In our tests HSE06 closed several narrow gaps, of up to 0.3 eV, and an optical one of 0.75 eV. A zero can also be false where the real crystal has a lower symmetry."}, "notes": ["The calculation keeps the crystal's symmetry, so it could miss a gap that needs orbitals or charges to order, or atoms to pair."], "structure": {"cell": {"a": 16.447, "b": 3.451, "c": 7.513, "beta": 111.26}, "sites": [["Ta", "4i", 0.3527, 0, 0.7082], ["Mo", "2a", 0, 0, 0], ["Se", "4i", 0.1681, 0, 0.0647], ["Se", "4i", 0.1734, 0, 0.567], ["Se", "4i", 0.4912, 0, 0.2504]], "relaxed_in": "r²SCAN+rVV10", "starting_structure": "a calculated one from the Alexandria database"}, "values": {"band_gap_eV": 0.0, "band_gap_with_spin_orbit_eV": 0.0}, "ground_state": {"method": "r²SCAN+rVV10", "program": "dft", "energy_above_hull_meV_per_atom": 50, "band_gap_eV": 0.0, "band_gap_with_spin_orbit_eV": 0.0, "magnetic_order": "none"}, "notes_on_the_results": {"notes": ["The valence and conduction bands overlap, by at least 0.45 eV.", "When HSE06 is made self-consistent with spin–orbit coupling, any gap is still under 0.05 eV."]}, "run_times": {"this_property": ["HSE06 single point with band energies (9 atoms, 80 k-points, bands at 12 k-points): 29 s on 16 vCPUs (AMD EPYC).", "HSE06 single point (9 atoms, 80 k-points): 23 s on 16 vCPUs (AMD EPYC).", "HSE06+SOC single point with band energies (9 atoms, 80 k-points, bands at 5 k-points): 3.9 min on 32 vCPUs (AMD EPYC).", "Together these used 2.3 vCPU-hours."]}}